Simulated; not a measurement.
{"fragment": "O2", "formula": "O2", "face": "Al₃Ti(110)", "about": "Part of a network of reactions for the thermal atomic layer deposition of Al3Ti on itself. The slab was cut from the crystal at rev-vdW-DF2's lattice (a = 3.833, c = 8.610 Å), and is 8.1 Å thick, with its lowest 57% of atoms held and Al outermost. In rev-vdW-DF2 it had the lowest surface energy of 23 endings of 9 low-index faces that aren't polar, each in its smallest cell, at chemical potentials midway between those of the film's equilibria with its two neighbouring solids. In rev-vdW-DF2's tests of this slab with Cl, CO and an adatom, a finer k-mesh than the energies' moved an energy of adsorption by up to 0.03 eV (1.9%), a wider cell (where the site was the same) by 0.007 eV (0.5%), and more held layers by 0.07 eV (4.5%), where the percentages are of those energies' mean size.", "method": "Plane-wave PAW DFT. rev-vdW-DF2 made the structures and vibrations, from starts that learned potentials proposed, and r²SCAN+rVV10, optB88-vdW and RPBE are single points on those structures. optB88-vdW is close kin to rev-vdW-DF2, so their agreement shows little, and RPBE has no dispersion, so it binds large fragments too weakly. A star marks what is adsorbed. Each fragment is alone in its cell on a clean face, where a film that grows is crowded and rough. Energies are electronic, with no zero-point energy unless they say so. The slab is Al66Ti18, with its lowest 48 atoms held, in a cell of 1.40 nm² by 25 Å, with a dipole correction. Its k-mesh is 2×2 shifted for structures and 3×3 shifted for energies, which are extrapolated from a Gaussian smearing of 0.2 eV. Each energy had a search for lower electronic states. rev-vdW-DF2's also tested for a magnet, and the other methods have spin only where it found one. Free molecules and solids were relaxed in rev-vdW-DF2 too, in cells and meshes of their own, and each method has one cutoff for them and the slab. Atoms count as bonded within 1.22 times the sum of their covalent radii plus 0.1 Å, and hollows of different stacking aren't told apart. Wavenumbers are with the slab held still, so by the reduced mass the stretch of a bond to one of its atoms is too low, by up to about half where that atom is much the lighter.", "search": "The learned potential PET-MAD relaxed 40 starts, which were made by bringing the free molecule down onto the face, so a form that lies behind a barrier isn't among them. Another learned potential relaxed 48 more starts. DFT relaxed 4 of the proposed structures.", "known_errors": ["Against 9 binding energies of H, O and small molecules on Ru, Rh and Ir, derived from measurements, the mean absolute error was 0.33 eV (29% of the mean size) in rev-vdW-DF2, 0.49 (43%) in r²SCAN+rVV10, 0.33 (29%) in optB88-vdW and 0.29 (25%) in RPBE. In rev-vdW-DF2, all of them were too strong. RPBE's error is mostly that of NH₃ and two alkanes, which it binds too weakly or not at all. In rev-vdW-DF2, 7 differences between them of over 0.2 eV (0.61 on average) were 25% off, and 100% had the right sign. So rev-vdW-DF2 missed our pass mark (0.2 eV and 25%, with differences under 50% off and 85% right in sign). Trends between faces are barely tested. No measured case had a halogen, a precursor or a large ligand, or was on Mo or a compound.", "A random 75 early fragments were searched again, about three times as hard and from another seed. In rev-vdW-DF2 that found a state over 0.1 eV lower (3% of a mean formation energy) in 6 of them, by at most 0.8 eV. The larger ones among them had had about 50 to 65 starts on PET-MAD, where later ones have 112."], "first_starts_that_became_something_else_on_PET-MAD": {"2 O*": 40}, "outcome": "No minimum was found in which it stays whole. In rev-vdW-DF2 the lowest of its starts relaxed to 2 O*.", "run_times": ["a search for a fragment's poses with the learned potential PET-MAD (86 atoms): 164 s on 16 vCPUs (AMD EPYC).", "relaxations with a learned potential, and not DFT (86 atoms): 7 s on one shared H100.", "rev-vdW-DF2 relaxation of a slab, 5 runs (84 to 86 atoms): 22 to 546 s each on 16 vCPUs (AMD EPYC, Intel Xeon).", "rev-vdW-DF2 single point on a slab, with a search for lower electronic states, 2 runs (84 atoms): 16 to 228 s each on 16 vCPUs (AMD EPYC).", "r²SCAN+rVV10 single point on a slab, with a search for lower electronic states (84 atoms): 87 s on 16 vCPUs (AMD EPYC).", "optB88-vdW single point on a slab, with a search for lower electronic states (84 atoms): 23 s on 16 vCPUs (AMD EPYC).", "RPBE single point on a slab, with a search for lower electronic states (84 atoms): 21 s on 16 vCPUs (AMD EPYC)."]}